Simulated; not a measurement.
{"formula": "Ti2Rh9Cu", "space_group": "P4/mmm", "property": "electric field gradients and quadrupole couplings", "method": {"name": "r²SCAN", "program": "dft", "known_error": "In our tests on 74 crystals, 83 quadrupole couplings of various elements lay typically 10% from the measured ones, and within 25% four times in five, though small ones can be far off."}, "caution": "Some of these results are doubtful; see the notes after them.", "structure": {"cell": {"a": 3.802, "c": 11.4}, "sites": [["Ti", "2g", 0, 0, 0.3309], ["Rh", "1c", 0.5, 0.5, 0], ["Rh", "2e", 0, 0.5, 0.5], ["Rh", "2h", 0.5, 0.5, 0.3327], ["Rh", "4i", 0, 0.5, 0.1651], ["Cu", "1a", 0, 0, 0]], "relaxed_in": "r²SCAN", "starting_structure": "a calculated one from the Alexandria database"}, "values": {"sites": null}, "ground_state": {"method": "r²SCAN", "program": "dft", "energy_above_hull_meV_per_atom": 22, "magnetic_order": "none"}, "notes_on_the_results": {"notes": ["The gradients are for atoms at rest. Vzz is the tensor's principal value of largest size, in 10²¹ V/m², and η its asymmetry. C_Q is the size of eQVzz/h, for ⁶³Cu, which has spin 3/2 and Q = −220 mb (Stone, IAEA, INDC(NDS)-0833, 2021). A site's number counts its element's sites in the structure's order. None is given as a value, since a gradient at Cu didn't settle.", "The gradient at Cu didn't settle, since its Vzz of about −0.06 changes by 0.06 on a coarser mesh of k-points.", "Vzz at other sites: Ti −0.62, Rh1 +1.68, Rh2 −3.70, Rh3 −5.22, Rh4 −2.58.", "At another element's site that isn't called unsure, a coarser mesh of k-points may change the gradient by up to a quarter, or by 0.04 × 10²¹ V/m² where it is small."]}, "run_times": {"this_property": ["r²SCAN single point with electric field gradients (12 atoms, 1,152 k-points): 22 s on 16 vCPUs (AMD EPYC).", "r²SCAN single point with electric field gradients (12 atoms, 486 k-points): 33 s on 4 vCPUs (AMD EPYC).", "Together these used 8.1 vCPU-minutes."]}}